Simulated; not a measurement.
{"formula": "Hf2MnAu", "space_group": "P4/mmm", "property": "Bader charges", "method": {"name": "r²SCAN, with Bader's analysis of the density", "program": "our DFT code", "known_error": "In our tests on over 100 crystals, our DFT code's and VASP's mean charges of an element differed by 0.01 e in the median, and by about 0.3 e at most, in perchlorates, where our DFT code's match a calculation with all the electrons."}, "notes": ["A Bader charge is not an oxidation state: in a salt it's usually smaller, and in an alloy it also counts how the atoms share the space.", "Our own script averages the atoms' charges, and gives any maximum of the density on a bond between two like atoms of a non-metal or metalloid to those atoms.", "Electrons between the atoms, as in an electride, count as an atom's unless the density has a maximum there.", "The values leave out spin–orbit coupling.", "The remaining notes are on the crystal's structure and ground state.", "r²SCAN can give a metal moments that are too large, or that the real one lacks, and can choose the wrong order."], "values": {"mean_charges_e": {"Hf": 1.19, "Mn": -0.84, "Au": -1.55}, "mean_basin_volumes_Å3": {"Hf": 15.9, "Mn": 18.1, "Au": 24.2}}, "structure": {"cell": {"a": 3.222, "c": 7.133}, "sites": [["Hf", "2g", 0, 0, 0.2372], ["Mn", "1c", 0.5, 0.5, 0], ["Au", "1d", 0.5, 0.5, 0.5]], "relaxed_in": "r²SCAN", "starting_structure": "a calculated one from the Alexandria database"}, "ground_state": {"method": "r²SCAN", "program": "our DFT code", "energy_above_hull_meV_per_atom": 91, "magnetic_order": "antiferromagnetic"}, "run_times": {"this_property": ["Our DFT code, r²SCAN single point with Bader charges (8 atoms, 576 k-points, spin-polarised): 2.4 min on 4 vCPUs (AMD EPYC)."]}}